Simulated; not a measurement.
{"formula": "ZnIr2S4", "space_group": "Fd-3m", "property": "dielectric response", "method": {"name": "r²SCAN perturbation theory, at 0 K", "program": "dft", "known_error": "In our tests against measurements, in r²SCAN, electronic permittivities over 5, in transition metals' compounds, were typically 16% too high (12 crystals), and static ones under 20 in those compounds were 13% off (10, mostly measured at room temperature)."}, "notes": ["In our tests on crystals that have gaps under 1.5 eV and no Pb or Bi, the electronic permittivity was up to 40% off.", "The indices and the reflectance, at normal incidence, hold well below the gap and above the vibrations, and the polarisability is by Clausius and Mossotti's relation.", "Tensors have x along a and y in the plane of a and b, and a Born tensor is that of the atom at its site's listed position, with a row for each direction of the field.", "The listed frequencies are harmonic, at Γ and transverse, with each degenerate set given once. Stability away from Γ wasn't calculated.", "The values leave out spin–orbit coupling.", "The remaining notes are on the crystal's structure and ground state.", "The gap in r²SCAN is typically 20 to 30% too narrow, by our tests."], "caution": "Some of these results are doubtful; see the notes after them.", "values": {"static_permittivity": 11.7, "electronic_permittivity": 10.5, "ionic_permittivity": 1.15, "refractive_index": 3.24, "principal_refractive_indices": [3.242, 3.242, 3.242], "birefringence": 0.0, "reflectance_below_the_gap": 0.279, "electronic_polarisability_Å3_per_formula_unit": 22.7, "static_permittivity_tensor": [[11.7, 0, 0], [0, 11.7, 0], [0, 0, 11.7]], "electronic_permittivity_tensor": [[10.5, 0, 0], [0, 10.5, 0], [0, 0, 10.5]], "born_charges_e": [{"site": "Zn", "mean": 1.94}, {"site": "Ir", "mean": 0.48, "tensor": [[0.48, 0.29, 0.29], [0.29, 0.48, 0.29], [0.29, 0.29, 0.48]]}, {"site": "S", "mean": -0.73, "tensor": [[-0.73, -0.11, -0.11], [-0.11, -0.73, -0.11], [-0.11, -0.11, -0.73]]}], "infrared_active_frequencies_cm-1": [127, 182, 326, 359], "permittivity_that_each_adds": [0.72, 0.09, 0.28, 0.05], "other_optical_frequencies_cm-1": [111, 126, 180, 227, 305, 320, 320, 336, 345, 361, 387, 404], "highest_polar_longitudinal_frequency_cm-1": 360}, "structure": {"origin_choice": 2, "cell": {"a": 9.996}, "sites": [["Zn", "8a", 0.125, 0.125, 0.125], ["Ir", "16d", 0.5, 0.5, 0.5], ["S", "32e", 0.2633, 0.2633, 0.2633]], "relaxed_in": "r²SCAN", "starting_structure": "a calculated one from the Open Quantum Materials Database"}, "ground_state": {"method": "r²SCAN", "program": "dft", "energy_above_hull_meV_per_atom": 3, "magnetic_order": "none"}, "notes_on_the_results": {"notes": ["The k-mesh may be coarse for the vibrations. It wasn't refined further, since a small error in their forces would change the static permittivity by under 4%.", "The least direct gap is only 1.27 eV in r²SCAN, whose gaps are usually too narrow, so the electronic permittivity and the figures that grow with it may be too large. In our tests r²SCAN's ε∞ was 7% above measurement in GaAs, but 29% in Cu₂O, whose band edge has d states.", "Of the 1.15 that the ions add to the mean permittivity, 0.72 comes from the vibration at 127 cm⁻¹ (kinetic energy 71% Zn and 24% Ir), 0.28 from that at 326 cm⁻¹ (86% S) and 0.09 from that at 182 cm⁻¹ (85% Ir and 12% Zn). The polar vibrations' mean frequency, weighted by what each adds and taken over inverse squares, is 151 cm⁻¹.", "The lowest optical vibration's kinetic energy is 88% Ir and 12% S, and the highest one's 100% S.", "The structure's symmetry forbids piezoelectricity."]}, "run_times": {"this_property": ["r²SCAN DFPT Γ-point phonons, permittivity and Born charges with their ground state (14 atoms, 5×5×5 k-mesh, further k-points of its own for the field's response): 62 s on 16 vCPUs (AMD EPYC)."]}}